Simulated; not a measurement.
{"formula": "C10H14B2CdCl4N2O4", "space_group": "P-1", "property": "point defect", "of": {"defect": "H vacancy", "site": ["H", "2i", 0.4707, 0.5243, 0.897]}, "method": {"name": "DD-RSH-CAM supercell at one k-point, with the atoms held where r²SCAN+rVV10 left them after a search in PBEsol, and corrected for its size", "program": "VASP 6.6.1, with our DFT code for the band gap and the permittivities, and pydefect 0.10.1 for the correction"}, "notes": ["VASP then ran DD-RSH-CAM on four of the defect's structures and on the perfect cell, with the atoms held. Those are the states that were stable in r²SCAN or might become so, and the hybrid hasn't tested any other charge. The valence-band top is the perfect cell's highest level, moved by r²SCAN's step from its k-point to the true top, and the gap of 5.6 eV is DD-RSH-CAM's by our DFT code. DD-RSH-CAM's share of exact exchange falls from 100% at short range to 34% at long range, which is the inverse of the crystal's electronic permittivity, and is half way between at 0.4 Å.", "Only the nearest neighbours are listed, so longer bonds may be left out.", "The remaining notes are on the crystal's structure and ground state.", "The gap in r²SCAN+rVV10 is typically 20 to 30% too narrow, by our tests."], "caution": "Some of these results are doubtful; see the notes after them.", "structure": {"cell": {"a": 3.756, "b": 7.839, "c": 14.106, "alpha": 84.73, "beta": 81.66, "gamma": 79.11}, "sites": [["N", "2i", 0.4742, 0.3855, 0.7794], ["H", "2i", 0.0525, 0.0433, 0.3113], ["H", "2i", 0.1099, 0.1098, 0.5451], ["H", "2i", 0.3062, 0.5107, 0.4519], ["H", "2i", 0.3257, 0.2248, 0.2034], ["H", "2i", 0.399, 0.2821, 0.8232], ["H", "2i", 0.4707, 0.5243, 0.897], ["H", "2i", 0.5124, 0.7512, 0.3394], ["Cd", "1a", 0, 0, 0], ["B", "2i", 0.1851, 0.1916, 0.409], ["C", "2i", 0.3037, 0.345, 0.3378], ["C", "2i", 0.3574, 0.4962, 0.3755], ["C", "2i", 0.3621, 0.3369, 0.2381], ["C", "2i", 0.4678, 0.6306, 0.3156], ["C", "2i", 0.4767, 0.4737, 0.1805], ["O", "2i", 0.0696, 0.0523, 0.3799], ["O", "2i", 0.198, 0.2047, 0.5034], ["Cl", "2i", 0.0953, 0.0449, 0.8088], ["Cl", "2i", 0.3858, 0.2373, 0.0027]], "relaxed_in": "r²SCAN+rVV10", "starting_structure": "a measured one from the Crystallography Open Database"}, "values": {"host_band_gap_eV": 5.58, "stable_charges": [1, 0, -1], "transition_levels": [{"charges": "+1/0", "above_valence_band_eV": 4.29, "below_conduction_band_eV": 1.29}, {"charges": "0/-1", "above_valence_band_eV": 4.33, "below_conduction_band_eV": 1.25}]}, "ground_state": {"method": "r²SCAN+rVV10", "program": "our DFT code", "energy_above_hull_meV_per_atom": 184, "magnetic_order": "none"}, "notes_on_the_results": {"notes": ["Charges from +3 to −1 were calculated, in a supercell of 111 atoms whose images lie 9.3 Å apart. There, at one mean-value k-point, away from Γ, VASP relaxed eleven defect structures with PBEsol, and then, with r²SCAN+rVV10, the best at each charge that the defect held. A relaxation stops, often at its first step in the second functional, once it is predicted to gain under 4 meV more in the first or 8 meV in the second, and that gain is counted. One that runs out of steps may have up to 50 meV left. The size correction (after Kumagai and Oba) uses a static permittivity of 4.4 to 6.0 by axis. Of two sites it is on the one that is lowest at a charge of +1, by 3.59 eV in PBEsol. Its other charges were started only there, and on another site its levels may differ. Of the seven sites that H has, only three were calculated.", "As the Fermi level rises through the gap, the defect's charge goes from +1 to 0, then −1. (+1/0) lies 4.29 eV above the valence-band top and 1.29 eV below the conduction-band bottom. (0/−1) lies 4.33 eV above the valence-band top and 1.25 eV below the conduction-band bottom.", "Counting from the valence-band top, the study from r²SCAN+rVV10's energies, in HSE06's gap of 3.6 eV, has (+1/0) at 2.53 eV; (0/−1) unsettled at 3.28 eV. That puts (+1/0) 1.05 eV below HSE06's conduction-band bottom. That study's energy at a charge of 0 isn't plain r²SCAN's, whose self-interaction tends to spread a carrier. The trapped electron's energy is taken from its orbital, as calculated in the same structure without that carrier. Not all of that study's levels are settled.", "At a charge of +1, one Cl atom nearby moves 1.8 Å towards the site, and then has 1 C at 1.70 Å. At a charge of 0, with one unpaired electron and 71% of the atoms' spin on one C, its nearest C (at first 1.08 Å away) moves about 0.05 Å outwards. At a charge of −1, its nearest C (at first 1.08 Å away) moves by under 0.05 Å on average.", "At a charge of +1, DD-RSH-CAM leaves a force of 0.9 eV/Å, net of any in the perfect cell, on an atom, so that state might gain up to some tenths of an eV by relaxing. With self-interaction taken out, the study in r²SCAN traps an electron 1.05 eV from the conduction-band bottom, at a charge of 0. Methods can differ by half an eV or more on such a carrier, even on one structure.", "At a charge of −1 at least one starting structure didn't settle, or rearranged the whole cell, and is left out. It didn't settle on every site, so a lower one may have been missed.", "The charge 0 is stable by only 0.02 eV, which is within this method's error, so it may not be stable at all. In the study in r²SCAN, the last electron at a charge of −1 is bound hardly more deeply, if at all, than one that traps itself in the perfect crystal, which gains 0.43 eV with its self-interaction avoided. So it may belong or pass to the host, and that charge may not be stable. In our tests on nine oxides of Zn, Cd or main-group metals, DD-RSH-CAM's gap was always wider than the measured one, by 0.7 eV on average. So this gap may be too wide, and levels may lie nearer one edge or both than is given."], "on_the_method": {"known_error": "This sort of defect wasn't checked systematically, but donors' levels deeper than 0.1 eV were 0.4 eV from measured ones on average, and anion vacancies' 0.2 eV."}}, "run_times": {"this_property": ["Our DFT code, r²SCAN DFPT permittivity and Born charges with their ground state (37 atoms, 42 k-points, further k-points of its own for the field's response): 22 s on 16 vCPUs (AMD EPYC).", "Our DFT code, RPA@r²SCAN dielectric matrix at one q-point with its ground state (37 atoms, 2 k-points, 1,680 empty bands, 150 eV screening cutoff): 41 s on 16 vCPUs (AMD EPYC).", "Our DFT code, DD-RSH-CAM single point (37 atoms, 24 k-points): 4.7 min on 16 vCPUs (Intel Xeon).", "Our DFT code, DD-RSH-CAM's screened stand-in single point with band energies (37 atoms, 24 k-points, bands at 4 k-points): 4.7 min on 16 vCPUs (AMD EPYC).", "Our DFT code, r²SCAN single point, 2 runs (37 atoms): 8 s (24 k-points) and 15 s (108 k-points) on 16 vCPUs (AMD EPYC).", "Our DFT code, r²SCAN single point with band energies, 3 runs (37 atoms, 24 k-points): from 8 s (bands at 15 k-points) to 13 s (bands at 94 k-points) on 16 vCPUs (AMD EPYC), summing to 30 s.", "Our DFT code, HSE06 single point with band energies (37 atoms, 24 k-points, bands at 4 k-points): 4.9 min on 16 vCPUs (AMD EPYC).", "Our DFT code, r²SCAN single point with band energies (37 atoms, 56 k-points, bands at 4 k-points): 7 s on 16 vCPUs (AMD EPYC).", "Our DFT code, r²SCAN DFPT Γ-point phonons, permittivity and Born charges with their ground state (37 atoms, 42 k-points, further k-points of its own for the field's response): 89 s on 16 vCPUs (AMD EPYC).", "pydefect, finite-size charge corrections, 17 runs: 2 to 8 s each on 4 vCPUs (AMD EPYC), summing to 60 s.", "Its runs, timed or not, include those on the perfect crystal, and the semilocal search for the defect's structures."]}}